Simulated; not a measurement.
{"formula": "InBO3", "space_group": "R-3c", "property": "point defect", "of": {"defect": "Mg on In's site"}, "method": {"name": "DD-RSH-CAM supercell at one k-point, with the atoms held where r²SCAN left them after a search in PBEsol, and corrected for its size", "program": "VASP 6.6.1, with our DFT code for the band gap and the permittivities, and pydefect 0.10.1 for the correction", "known_error": "Four deep acceptors' levels were 0.4 to 1.2 eV deeper than measured."}, "notes": ["Charges from +1 to −1 were calculated, in a supercell of 80 atoms whose images lie 9.7 Å apart. There, at one mean-value k-point, away from Γ, VASP relaxed six defect structures with PBEsol, and then, with r²SCAN, the best at each charge that the defect held. A relaxation stops, often at its first step in the second functional, once it is predicted to gain under 4 meV more in the first or 8 meV in the second, and that gain is counted. One that runs out of steps may have up to 50 meV left. The size correction (after Kumagai and Oba) uses a static permittivity of 9.3 to 9.5 by axis.", "Only the nearest neighbours are listed, so longer bonds may be left out.", "In our tests on nine oxides of Zn, Cd or main-group metals, DD-RSH-CAM's gap was always wider than the measured one, by 0.7 eV on average. So this gap may be too wide, and levels may lie nearer one edge or both than is given.", "The remaining notes are on the crystal's structure and ground state.", "The gap in r²SCAN is typically 20 to 30% too narrow, by our tests."], "caution": "Some of these results are doubtful; see the notes after them.", "structure": {"cell": {"a": 4.841, "c": 15.511}, "sites": [["In", "6b", 0, 0, 0], ["B", "6a", 0, 0, 0.25], ["O", "18e", 0.2844, 0, 0.25]], "relaxed_in": "r²SCAN", "starting_structure": "a measured one from the Crystallography Open Database"}, "values": {"host_band_gap_eV": 6.4, "stable_charges": [0, -1], "further_charges_may_be_stable": true, "transition_levels": [{"charges": "0/-1", "above_valence_band_eV": 2.0, "below_conduction_band_eV": 4.4}]}, "ground_state": {"method": "r²SCAN", "program": "our DFT code", "energy_above_hull_meV_per_atom": 0, "magnetic_order": "none"}, "notes_on_the_results": {"notes": ["VASP then ran DD-RSH-CAM on three of the defect's structures and on the perfect cell, with the atoms held. Those are the states that were stable in r²SCAN or might become so, and the hybrid hasn't tested any other charge. The valence-band top is the perfect cell's highest level, moved by r²SCAN's step from its k-point to the true top, and the gap of 6.4 eV is DD-RSH-CAM's by our DFT code. DD-RSH-CAM's share of exact exchange falls from 100% at short range to 29% at long range, which is the inverse of the crystal's electronic permittivity, and is half way between at 0.3 Å.", "As the Fermi level rises through the gap, the defect's charge goes from 0 to −1. (0/−1) lies 2.00 eV above the valence-band top and 4.40 eV below the conduction-band bottom. No positive state was found to be stable in the gap (but no starting structure put a second hole into the first one's distortion).", "Counting from the valence-band top, the study from r²SCAN's energies, in HSE06's gap of 4.7 eV, has (0/−1) at 1.23 eV. That puts (0/−1) 3.48 eV below HSE06's conduction-band bottom. That study's energy at a charge of 0 isn't plain r²SCAN's, whose self-interaction tends to spread a carrier. The trapped hole's energy is taken from its orbital, as calculated in the same structure without that carrier.", "At a charge of −1, it has 6 O at 2.13 Å, where In had 6 O at 2.17 Å. At a charge of 0, with one unpaired electron and 80% of the atoms' spin on one O, it has 6 O at 2.03 to 2.31 Å, where In had 6 O at 2.17 Å.", "At a charge of 0, DD-RSH-CAM leaves a force of 1.4 eV/Å, net of any in the perfect cell, on an atom, so that state might gain up to some tenths of an eV by relaxing. With self-interaction taken out, the study in r²SCAN traps a hole 1.23 eV from the valence-band top, at a charge of 0. Methods can differ by half an eV or more on such a carrier, even on one structure."]}, "run_times": {"this_property": ["Our DFT code, r²SCAN DFPT permittivity and Born charges with their ground state (10 atoms, 108 k-points, further k-points of its own for the field's response): 11 s on 4 vCPUs (Intel Xeon 6975P-C).", "Our DFT code, RPA@r²SCAN dielectric matrix at one q-point with its ground state (10 atoms, 4 k-points, 942 empty bands, 150 eV screening cutoff): 4 s on 16 vCPUs (AMD EPYC).", "Our DFT code, DD-RSH-CAM single point (10 atoms, 4×4×4 k-mesh): 7 s on 16 vCPUs (AMD EPYC).", "Our DFT code, r²SCAN single point (10 atoms, 108 k-points): 4 s on 4 vCPUs (AMD EPYC 9R45).", "Our DFT code, HSE06 single point (10 atoms, 4×4×4 k-mesh): 5 s on 16 vCPUs (AMD EPYC).", "Our DFT code, r²SCAN single point with band energies (10 atoms, 196 k-points, bands at 4 k-points): 6 s on 4 vCPUs (Intel Xeon 6975P-C).", "Our DFT code, r²SCAN DFPT Γ-point phonons, permittivity and Born charges with their ground state (10 atoms, 108 k-points, further k-points of its own for the field's response): 21 s on 4 vCPUs (Intel Xeon 6975P-C).", "pydefect, finite-size charge corrections, 11 runs: 2 to 4 s each on 4 vCPUs, summing to 28 s.", "Its runs, timed or not, include those on the perfect crystal, and the semilocal search for the defect's structures."]}}